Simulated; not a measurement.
{"material": "amorphous Sn₄₄In₂₃Zn₂₂Ga₁₁ oxide", "family": "amorphous oxide semiconductors", "design": {"base": "Sn", "second": "Ga", "second_percent": 11, "third": "Zn", "third_percent": 22, "fourth": "In", "fourth_percent": 23}, "nominal_atomic_percent": {"Ga": 4.21, "In": 8.81, "O": 61.69, "Sn": 16.86, "Zn": 8.43}, "method": "The learned potential PET-MAD-S 1.6 cooled 6 melts of about 100 atoms (starting temperature 3300 to 3800 K) at 73 to 85 K/ps, with its pressure corrected to DFT's, to 45% of their starting temperature, and then to 300 K in a few ps. r²SCAN+rVV10 then relaxed each glass's atoms and volume at 0 K. Springs kept the hot anions from pairing. So fast a quench leaves more disorder than a real glass has, and the composition may really crystallise or unmix. VASP then calculated the cells in r²SCAN+rVV10 at one k-point, without spin. A cell counts as relaxed if no force is over 0.15 eV/Å. A learned potential proposes how the ions follow a strain or a field, and directions in which it slides are pinned. That can leave one cell's modulus a fifth too high. The moduli are Voigt's averages, an upper bound. Neighbours are counted within 1.32 times the cation's usual distance to its three nearest anions, and their means are over the cations. The mean bond length averages each kind of bond's median. The formation energy is from the elements' crystals and molecules, whose runs had their own cutoff and k-meshes, with no correction. The electrons' responses are plain r²SCAN's. ε∞ is from our DFT code, by perturbation theory on a 3×3×3 mesh, with the cells as VASP had relaxed them. The ions' part of κ is VASP's, with Born charges from a finite field at one k-point. The spectrum is VASP's, of independent electrons on a 3×3×3 mesh, with the empty bands raised by HSE06's shift. Tauc's line is fitted where α is 30,000 to 200,000 per cm, and no gap is given where it ends well below the cells' lowest transitions. The index is at 633 nm, from our DFT code's ε∞, with that spectrum's dispersion.", "check_against_measurements": {"summary": "Against measurements on dense films and bulk glasses of oxides and oxynitrides, this method's mean error, and its root-mean-square error in a change, were: density 1% low and 5% (45 cases); Young's modulus 18% low and 21% (29 cases); index 1% high and 3% (34 cases); dielectric constant κ 3% low and 37% (76 cases); Tauc gap 13% low and 23% (31 cases, and 1 with no value). Over amorphous materials of all sorts, they were 1% high and 2% for 50 bond lengths, and 1% high and 13% for 53 coordination numbers. No formation energy or thermal conductivity was compared. Those cases had ε∞ from VASP's finite field at one k-point, so the index and κ with our DFT code's ε∞ haven't been compared with measurements.", "properties": {"density": {"bar": "met", "least_change_taken_as_resolved": "12%"}, "Young's modulus": {"bar": "missed, with an error in a change of 21% (23% among films), against a bar of 11% and 64% for predicting no change", "least_change_taken_as_resolved": "26%"}, "refractive index": {"bar": "missed, with an error in a change of 4.1% among films, against a bar of 3.5% and 19% for predicting no change", "least_change_taken_as_resolved": "7%"}, "dielectric constant κ": {"bar": "missed, with an error in a change of 37% (45% among films), against a bar of 15% and 90% for predicting no change", "least_change_taken_as_resolved": "57%"}, "mean bond length": {"bar": "missed, with an error in a change of 2.7% among films, against a bar of 2% and 22% for predicting no change", "least_change_taken_as_resolved": "4%"}, "mean coordination number": {"bar": "missed, with an error in a change of 13% (15% among films), against a bar of 10% and 69% for predicting no change", "least_change_taken_as_resolved": "17%"}}}, "density_g_per_cm3": {"mean": 6.534, "standard_error": 0.044, "cells": 6}, "youngs_modulus_gpa": {"mean": 130.062, "standard_error": 4.073, "cells": 6}, "refractive_index": {"mean": 2.127, "standard_error": 0.009, "cells": 4}, "static_dielectric_constant": {"mean": 15.798, "standard_error": 0.516, "cells": 4}, "mean_coordination": {"mean": 5.442, "standard_error": 0.04, "cells": 6}, "mean_bond_length_angstrom": {"mean": 2.069, "standard_error": 0.003, "cells": 6}, "formation_energy_ev_per_atom": {"mean": -1.772, "standard_error": 0.006, "cells": 6}, "reuss_lower_bound_on_youngs_modulus_gpa": 121.899, "neighbours": {"Ga": {"O": {"number": 4.84, "median_distance_angstrom": 1.91}}, "In": {"O": {"number": 5.755, "median_distance_angstrom": 2.169}}, "O": {"Ga": {"number": 0.325, "median_distance_angstrom": 1.91}, "In": {"number": 0.82, "median_distance_angstrom": 2.169}, "Sn": {"number": 1.602, "median_distance_angstrom": 2.065}, "Zn": {"number": 0.632, "median_distance_angstrom": 2.033}}, "Sn": {"O": {"number": 5.843, "median_distance_angstrom": 2.065}}, "Zn": {"O": {"number": 4.608, "median_distance_angstrom": 2.033}}}, "notes_on_the_results": {"remarks": ["HSE06's highest filled and lowest empty levels at Γ, which may be a defect's, lie 2.24, 2.38, 2.28, 2.21 eV apart in the cells. It puts the six levels on each side of the gap 1.16 eV further apart, on average, than r²SCAN does.", "No Tauc gap is given, since the fitted line ends below the cells' lowest transitions.", "The cells' own indices are 2.138, 2.147, 2.122, 2.104, and those cells' mean density is 6.518 g/cm³."]}, "run_times": ["r²SCAN response to a field in our DFT code, 4 runs (99 to 102 atoms): 28 to 30 s each on one H100."]}